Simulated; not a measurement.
{"formula": "Mg2HgZn2Se5", "space_group": "I-4m2", "property": "effective masses", "method": {"name": "r²SCAN+rVV10 without spin–orbit coupling or phonons, as the bare bands' conductivity masses, averaged over each edge's carriers at 300 K", "program": "The DFT code and BoltzTraP2 26.3.1", "known_error": "In our tests against HSE06 with spin–orbit coupling, r²SCAN's mean masses were 8% off for the electrons of 12 semiconductors and 13% off for the holes of nine, which were mostly too light."}, "notes": ["A carrier's mass is the harmonic mean over directions.", "The distance to the next band is the least at one k-point, among the states within 0.1 eV of the edge.", "Spin–orbit coupling on its heavy atoms can change the masses markedly.", "Spin–orbit coupling splits a degenerate valence top, and can make the holes' density-of-states mass lighter.", "The remaining notes are on the crystal's structure and ground state.", "The gap in r²SCAN+rVV10 is typically 20 to 30% too narrow, by our tests."], "values": {"electron_mass_mₑ": 0.16, "electron_masses_by_direction_mₑ": {"in the ab plane": 0.16, "along c": 0.18}, "electron_density_of_states_mass_mₑ": 0.16, "effective_density_of_conduction_states_at_300_K_per_cm3": 1.5e+18, "conduction_bottom_at": "Γ", "distance_to_the_next_conduction_band_eV": 1.63, "hole_mass_mₑ": 0.94, "hole_masses_by_direction_mₑ": {"in the ab plane": 0.64, "along c": 10}, "hole_density_of_states_mass_mₑ": 2.6, "effective_density_of_valence_states_at_300_K_per_cm3": 1.1e+20, "valence_top_at": "Γ", "distance_to_the_next_valence_band_eV": 0.0}, "structure": {"cell": {"a": 4.123, "c": 29.508}, "sites": [["Mg", "4e", 0, 0, 0.1988], ["Hg", "2a", 0, 0, 0], ["Zn", "4e", 0, 0, 0.3985], ["Se", "2c", 0, 0.5, 0.25], ["Se", "4f", 0, 0.5, 0.0562], ["Se", "4f", 0, 0.5, 0.6476]], "relaxed_in": "r²SCAN+rVV10", "starting_structure": "a calculated one, made by putting other elements into a structure from the Materials Project or the Crystallography Open Database and relaxing it with the learned potential PET-OMat"}, "ground_state": {"method": "r²SCAN+rVV10", "program": "dft", "energy_above_hull_meV_per_atom": 29, "magnetic_order": "none"}, "notes_on_the_results": {"notes": ["Two bands meet at the valence top."]}, "run_times": {"this_property": ["r²SCAN+rVV10 single point with band energies (10 atoms, 49 k-points, bands at 30 k-points): 25 s on 4 vCPUs (AMD EPYC).", "r²SCAN+rVV10 single point with band energies, 5 runs (10 atoms, 49 k-points): from 22 s (bands at 83 k-points) to 42 s (bands at 320 k-points) on 16 vCPUs, summing to 2.9 min.", "BoltzTraP2, band interpolation and Boltzmann transport (10 atoms, 4 bands, 529 irreducible k-points): 9 s on 4 vCPUs (Intel Xeon).", "Together these used 48 vCPU-minutes."]}}